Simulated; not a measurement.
{"property": "segregation of a dopant, solute or vacancy to a planar fault", "host": "Zr", "host_structure": "hcp", "fault": "I2 stacking fault on (0 0 0 1)", "guest": "Pb on a site of Zr", "series": ["Guests on sites of Zr at the I2 stacking fault on (0 0 0 1) in hcp Zr"], "definition": "A segregation energy is that of the cell with the guest at a site, less that with it at the reference, 11.6 Å from the fault's middle. A negative one means that the fault binds the guest.", "method": "r²SCAN, with plane waves and PAW, in a fixed periodic cell of 120 sites, in which the faults lie 26 Å apart and the guest 11.2 Å from its images. The learned potential PET-MAD, which knows no charge, relaxed 12 starts, with the guest or its neighbours pushed off each site. r²SCAN relaxed every atom, from each ideal site, keeping each start's symmetry. The plane waves faded out smoothly about a cutoff of 330 eV, with Gaussian smearing of 0.2 eV, and energies are taken to zero width. It was relaxed on 3×3×1 k-points, and its energy is on 6×6×2. The DFT code's search for lower electronic states ran on each final structure, on the coarser mesh, and included magnetic ones. PBEsol and RPBE repeated the main sites as single points on r²SCAN's structures, at 300 and 300 eV. The structures were scaled by 0.986 for PBEsol and 1.007 for RPBE, which brings the pure host to that functional's own volume. There is no spin–orbit coupling, and no vibration or temperature. Neighbours are listed out to 3.89 Å, or to 1.22 times the nearest one's distance if that is more.", "known_errors": "No segregation energy has been checked directly. The changes that they imply in an intrinsic fault's energy missed their check against four measured alloys of Cu and Ag, with 5 to 10% of solute: all fell, as measured, but the median error was 75% (8 mJ/m²), and the three of Cu fell too far. Wider or longer cells, or denser k-meshes, moved the energies of ten substitutional solutes in nonmagnetic elemental metals by 0.005 eV (5%) on average, and at most by 0.02. Larger cells weren't tried in compounds. A search with three times the starts and no symmetry changed one of 13 cases drawn at random, none of them an interstitial, by over 0.01 eV. That was Ni in TiN, by 0.06, which can leave its site in several directions. A metal's expansion is an estimate, corrected by the finer mesh's stress and a guessed stiffness, and can differ by 0.05 Å from its relaxed structure's.", "segregation_energy_on_the_site_nearest_the_fault's_middle_eV": {"r2SCAN": -0.407, "PBEsol": -0.258, "RPBE": -0.331}, "agreement": "The methods agree on the sign. They span 0.149, or 45% of their mean size.", "sites": [{"height_ang": -1.29, "segregation_energy_eV": {"r2SCAN": -0.407, "PBEsol": -0.258, "RPBE": -0.331}, "r2SCAN": {"without_the_guest": {"stacking": "cubic", "neighbours_ang": "6 Zr at 3.195, 6 Zr at 3.245"}, "neighbours_ang": "2 Zr at 3.191, 3 Zr at 3.200, 1 Zr at 3.203, 4 Zr at 3.230, 2 Zr at 3.233", "move_off_the_site_ang": 0.02, "segregation_on_the_coarser_mesh_eV": -0.492}}, {"height_ang": -3.88, "segregation_energy_eV": {"r2SCAN": -0.262, "PBEsol": -0.158, "RPBE": -0.203}, "r2SCAN": {"without_the_guest": {"stacking": "hexagonal", "neighbours_ang": "6 Zr at 3.195, 6 Zr at 3.245"}, "neighbours_ang": "3 Zr at 3.183, 3 Zr at 3.200, 6 Zr at 3.249", "move_off_the_site_ang": 0.03, "segregation_on_the_coarser_mesh_eV": -0.319}}, {"height_ang": -9.04, "segregation_energy_eV": {"r2SCAN": 0.023}, "r2SCAN": {"without_the_guest": {"stacking": "hexagonal", "neighbours_ang": "6 Zr at 3.185, 6 Zr at 3.245"}, "neighbours_ang": "6 Zr at 3.179, 6 Zr at 3.230", "move_off_the_site_ang": 0.01, "segregation_on_the_coarser_mesh_eV": 0.011}}, {"height_ang": -11.62, "role": "the reference", "stands_at_eV": 0.0, "r2SCAN": {"without_the_guest": {"stacking": "hexagonal", "neighbours_ang": "6 Zr at 3.187, 6 Zr at 3.245"}, "neighbours_ang": "6 Zr at 3.182, 6 Zr at 3.229", "move_off_the_site_ang": 0.0}}], "change_in_the_fault's_energy_for_each_percent_of_those_sites_mJ_per_m2": {"about": "It's an estimate for dilute guests spread at random, with no segregation. One part sums the energies on the 4 atomic planes of Zr nearest the fault, and is uncertain by about 1.6, from the reference alone. The other is from the clean fault's energies in the DFT code under biaxial strains of ±2%, as each per cent changes the lattice by −0.017%, taken as alike along all axes.", "r2SCAN": -23.7, "its_parts": {"from_the_sites": -23.5, "from_the_lattice": -0.1}}, "relaxation_volume_at_the_reference_from_the_cell's_pressure_r2SCAN_ang3": -1.2, "clean_fault_r2SCAN": {"energy_mJ_per_m2": 286, "expansion_along_the_normal_ang": 0.04, "volume_for_each_site_ang3": 23.54}, "perfect_crystal_r2SCAN": {"space_group": "P6_3/mmc (194)", "unstrained_cell_to_which_the_indices_refer": {"a_ang": 3.245, "b_ang": 3.245, "c_ang": 5.155, "alpha": 90.0, "beta": 90.0, "gamma": 120.0}, "bulk_modulus_at_fixed_shape_and_sites_GPa": 95}, "structures_r2SCAN": {"about": "The atoms are those nearest the guest, in Å from it, with z along the fault's normal.", "cell_ang": [[9.734, -5.62, 0.0], [0.0, 11.24, 0.0], [-1.622, -0.937, 25.819]], "at_a_height_of_-1.29_ang": ["Pb 0.000 0.000 0.000", "Zr 0.007 -1.874 2.582", "Zr -1.619 0.943 2.582", "Zr 1.633 0.943 2.581", "Zr 1.600 -0.927 -2.613", "Zr -0.003 1.849 -2.613", "Zr -1.605 -0.927 -2.613", "Zr 1.615 2.795 -0.023", "Zr 3.228 0.001 -0.023", "Zr -1.613 -2.799 -0.022", "Zr -3.231 0.003 -0.022", "Zr 1.612 -2.803 -0.023", "Zr -1.621 2.797 -0.023", "Zr -3.289 -1.899 2.608", "Zr 3.304 -1.897 2.605", "Zr 0.009 3.810 2.605", "Zr 3.285 1.897 -2.646", "Zr -0.001 -3.793 -2.648", "Zr -3.285 1.895 -2.648", "Zr 0.002 0.001 -5.164", "Zr -1.612 -0.931 5.154", "Zr 1.626 -0.932 5.152", "Zr 0.006 1.875 5.152", "Zr -1.623 -4.655 2.562", "Zr -4.843 0.922 2.562", "Zr 1.640 -4.655 2.563", "Zr -3.212 3.748 2.563", "Zr 4.844 -0.932 -2.606", "Zr 1.615 4.661 -2.606", "Zr 3.226 -3.735 -2.607"], "at_the_reference": ["Pb 0.000 0.000 0.000", "Zr 1.608 -0.930 2.584", "Zr 1.607 -0.928 -2.584", "Zr -0.001 1.857 2.584", "Zr 0.000 1.856 -2.584", "Zr -1.611 -0.930 2.583", "Zr -1.609 -0.929 -2.585", "Zr 1.648 2.775 -0.002", "Zr 3.228 0.040 -0.002", "Zr -1.579 -2.816 -0.002", "Zr 1.579 -2.817 -0.002", "Zr -3.229 0.041 -0.002", "Zr -1.650 2.776 -0.002", "Zr 3.287 1.898 2.605", "Zr 0.000 -3.794 -2.606", "Zr -3.286 1.897 -2.606", "Zr 3.286 1.897 -2.606", "Zr -0.001 -3.796 2.605", "Zr -3.287 1.897 2.605", "Zr -0.002 -0.001 5.122", "Zr 0.003 0.002 -5.132", "Zr 3.211 -3.735 2.580", "Zr 4.839 -0.915 -2.581", "Zr -1.629 4.648 2.580", "Zr 1.627 4.648 -2.581", "Zr -4.841 -0.915 2.579", "Zr -3.213 -3.735 2.579", "Zr 3.211 -3.735 -2.581", "Zr -1.629 4.649 -2.581", "Zr -4.830 -2.789 -0.003"]}, "run_times": ["r²SCAN relaxation of the perfect crystal, in the DFT code (2 atoms): 15 s on 8 vCPUs (AMD EPYC).", "r²SCAN relaxation of a fault, with single points of it and of the perfect crystal, in the DFT code (10 atoms): 122 s on 16 vCPUs (AMD EPYC).", "a search of a guest's sites and forms on the learned potential PET-MAD (120 atoms): 31 s on 16 vCPUs (Intel Xeon).", "r²SCAN runs of the wide cell without a guest, in the DFT code, 2 runs (120 atoms): 317 to 414 s each on 16 vCPUs (AMD EPYC 9755, Intel Xeon).", "r²SCAN relaxation and single point of a guest at one site, in the DFT code, 4 runs (120 atoms): 822 to 2,159 s each on 16 vCPUs (AMD EPYC, Intel Xeon, Intel Xeon Platinum 8375C).", "PBEsol search for the perfect crystal's volume, in the DFT code (2 atoms): 27 s on 8 vCPUs (Intel Xeon).", "PBEsol single points on r²SCAN's structures, in the DFT code, 3 runs (120 atoms): 501 to 567 s each on 16 vCPUs (AMD EPYC 9755, Intel Xeon 6975P-C).", "RPBE search for the perfect crystal's volume, in the DFT code (2 atoms): 25 s on 8 vCPUs (Intel Xeon).", "RPBE single points on r²SCAN's structures, in the DFT code, 3 runs (120 atoms): 528 to 1,146 s each on 16 vCPUs (Intel Xeon, Intel Xeon 6975P-C, Intel Xeon Platinum 8375C)."]}